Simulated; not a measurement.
{"film": "amorphous In–Ga–Zn oxide (In:Ga:Zn = 2:1:3)", "defect": "one added H", "method": "Plane-wave PAW DFT in VASP 6.6.1, with the potentials In_d, Ga_d_GW, Zn, O and H, at 450 eV, in a periodic amorphous cell of about 72 metal atoms, made self-consistent at the one k-point (¼, ¼, ¼). Each run begins with a rough one in PBEsol, which in a charged cell gives a BRMIX warning, as it starts from neutral atoms. Every run is a single point at a structure that r²SCAN relaxed in our DFT code, in a cell that a learned potential had quenched. A defect's structure is a minimum from a search about one site. It needn't be the lowest there, nor its charge the stable one. The cell has one defect for about 100 O, and a uniform background cancels any charge. Its O are matched to the perfect film's by the least movement, which also names any vacant site, and a distance from the defect is from the nearest of that site and its H. r²SCAN and LAK are meta-GGAs, and HSE06 is a screened hybrid. A quadrupole coupling, as NMR sees it, is C_Q = eQV_zz/h, where V_zz is the largest principal value in size of the electric field gradient at the nucleus, with the atoms at rest and no spin. η is that tensor's asymmetry, from 0 to 1, and near 1 the sign of C_Q means little. Q is 2.85783 for ²H, −25.58 for ¹⁷O, 772 for ¹¹⁵In, 107 for ⁷¹Ga and 122 for ⁶⁷Zn, in mb (Pyykkö, Mol. Phys. 116, 1328, 2018), the last good to 8%. The cores are frozen, so their polarisation is left out. The atoms described are any H, any hydroxyl's O, the nearest metal to any H on metal and, where electrons are trapped, the nearby metal or pair of metals whose spheres gain most s electrons in r²SCAN. Beside an H, those must also match the metals that hold the electrons in our DFT code. If that leaves no O or no metal, the most changed one is added, which is that within 4 Å whose 1s level the defect moves most, up or down. In, Ga and Zn count as bonded to O within 2.65, 2.35 and 2.5 Å, and to H within 2.45, 2.2 and 2.25, and H to O within 1.3.", "film's_making": "The film is modelled by 7 cubic, periodic and stoichiometric cells of 162 atoms, with no surface and no hydrogen of their own. A learned potential cooled each from a melt, at 10 K/ps from 1,900 to 700 K, at no pressure. 3 more of this film's cells were dropped for beginning to crystallise. r²SCAN relaxed the cells to zero pressure, though a cube keeps a shear stress of about 1 GPa, and aged them: it put a vacancy (neutral, and +2) or a proton at each O, or a hydride beside each metal atom, relaxed, undid that and relaxed again, and kept any form that was over 0.04 eV lower with no O–O or metal–metal bond. A wider search can still find lower ones. A sputtered or ALD film isn't made so, and its structure may differ.", "known_errors": "Against PySCF's r²SCAN with all electrons in 11 small molecules, the gradients at In, Ga and Zn were on average 10 to 12% too small with the usual potentials, and 2 to 4% with semicore ones, which free the next s and p shells. With either they were about 4% too small at O, and 3% too large at H. In four cells of amorphous InGaZnO₄, semicore potentials raised In's by 10%, Ga's by 9% and Zn's by 4%. No value here is corrected for that. In five defects' cells with the usual potentials, a cutoff of 600 eV or four k-points moved an element's in r²SCAN by under 1% on average. No larger cell was tried, and no second code has repeated a film.", "lab_check": "Against seven measured couplings of Zn, Ga and O in crystalline oxides and hydroxides, r²SCAN's median miss was 20%, which misses our bar of 15%, LAK's 20% and HSE06's 18%. r²SCAN's were 20 to 26% too small at three Ga, 43% at the one Zn, and up to 17% too large at three O. With semicore potentials, which we tried afterwards, its median miss was 18%. We found none at In or H, or in a film.", "series": "Quadrupole couplings: added H atoms in amorphous In–Ga–Zn oxide (In:Ga:Zn = 2:1:3)", "cell": {"name": "cell 5, site 73", "atoms_with_no_defect": "In24 Ga12 Zn36 O90", "side_Å": 12.71, "film's_density_g/cm³": 6.06}, "charge": "−1", "hydrogen_is": "a hydroxyl", "atoms_within_4_Å_of_the_defect_or_described_below,_by_their_numbers_in_this_cell,_xyz_in_Å": "H 162: 0.00 0.00 0.00; O 90: -0.73 0.47 -0.47; O 102: 1.58 -0.41 0.47; Zn 59: -0.17 0.62 -2.34; Zn 46: 2.04 1.29 -0.43; Ga 30: -2.51 0.02 -0.02; In 6: -0.54 -1.53 2.31; O 74: -2.18 -0.38 1.80; Ga 34: 2.03 0.30 2.15; O 77: 1.28 1.84 -2.03; O 115: 1.59 2.03 1.63; O 73: -1.20 -2.67 -1.47; O 101: -2.69 -0.28 -2.04; O 131: 0.85 -0.38 3.35; O 128: 1.02 -2.89 1.65; In 8: 2.56 -2.38 0.37; O 110: 0.59 -0.80 -3.42; In 19: -0.24 3.28 1.43; O 88: -1.05 3.55 -0.41; O 140: -1.63 2.28 2.55; Zn 70: -2.52 -2.94 -0.12; O 118: -3.50 1.66 0.09; O 86: 1.85 -3.08 -1.49; Zn 58: 2.26 -1.66 -2.79; Zn 62: 0.31 3.58 -1.69; In 10: 4.51 -0.50 0.00", "about_this_form": ["Its H is bonded as at charge +1, and metals nearby trap the two further electrons. Except in Ga-rich films with no In, such forms nearly always lie over their site's form at +1 in HSE06, even with the Fermi level at the conduction edge.", "The film doesn't go back once this defect is undone, so its changes include a lasting rearrangement."], "nuclei": [{"nucleus": "²H of atom 162", "is": "a hydroxyl's H", "neighbours_(and_how_many_O_each_metal_has)": "nearest O at 0.985 and 1.70 Å; its O has Ga at 1.89 Å (5 O), Zn at 1.95 Å (4 O)", "C_Q_MHz": {"r²SCAN": 0.225, "LAK": 0.223, "HSE06": 0.226}, "η": {"r²SCAN": 0.12, "LAK": 0.12, "HSE06": 0.11}}, {"nucleus": "¹⁷O of atom 90", "is": "a hydroxyl's O", "neighbours_(and_how_many_O_each_metal_has)": "Ga at 1.89 Å (5 O), Zn at 1.95 Å (4 O); H at 0.985 Å", "from_the_defect_Å": 0.99, "in_the_perfect_film": "Ga at 1.92 Å (5 O), Zn at 2.03 Å (5 O), In at 2.13 Å (5 O)", "moved_from_there_Å": 0.57, "in_the_perfect_film_in_r²SCAN": {"C_Q_MHz": 4.31, "η": 0.63}, "C_Q_MHz": {"r²SCAN": 5.91, "LAK": 5.72, "HSE06": 6.06}, "η": {"r²SCAN": 0.77, "LAK": 0.89, "HSE06": 0.76}}, {"nucleus": "¹¹⁵In of atom 8", "is": "a metal with a share of the trapped electrons", "neighbours": "O at 2.07, 2.11, 2.21 and 2.64 Å; nearest metal In at 2.74 Å", "from_the_defect_Å": 3.52, "in_the_perfect_film": "O at 2.05, 2.08, 2.13, 2.18 and 2.20 Å; nearest metal Zn at 3.07 Å", "moved_from_there_Å": 2.09, "s_electrons_gained_in_r²SCAN": 0.13, "in_the_perfect_film_in_r²SCAN": {"C_Q_MHz": 160, "η": 0.65}, "C_Q_MHz": {"r²SCAN": -294, "LAK": -310, "HSE06": -315}, "η": {"r²SCAN": 0.85, "LAK": 0.81, "HSE06": 0.84}}, {"nucleus": "¹¹⁵In of atom 10", "is": "a metal with a share of the trapped electrons", "neighbours": "O at 2.06, 2.18 and 2.19 Å; nearest metal In at 2.74 Å", "from_the_defect_Å": 4.54, "in_the_perfect_film": "O at 2.04, 2.10, 2.10 and 2.12 Å; nearest metal Zn at 2.99 Å", "moved_from_there_Å": 0.36, "s_electrons_gained_in_r²SCAN": 0.12, "in_the_perfect_film_in_r²SCAN": {"C_Q_MHz": -275, "η": 0.97}, "C_Q_MHz": {"r²SCAN": -333, "LAK": -342, "HSE06": -353}, "η": {"r²SCAN": 0.88, "LAK": 0.87, "HSE06": 0.87}}], "other_atoms_within_4_Å": {"columns": "the atom (and its neighbours), its distance from the defect in Å, C_Q in MHz in the perfect film in r²SCAN, the same here in r²SCAN, LAK and HSE06, and η here in r²SCAN", "rows": ["O 102 (InGaZn, was In2GaZn) 1.70 2.76 2.07 2.01 2.24 0.75", "Zn 59 (4 O, was 5 O) 2.43 12.0 -13.7 -13.9 -14.1 0.36", "Zn 46 (4 O) 2.45 -29.4 36.4 37.2 37.1 0.55", "Ga 30 (5 O) 2.51 13.3 13.3 13.3 13.7 0.14", "In 6 (5 O) 2.83 218 329 326 348 0.35", "O 74 (In2Ga) 2.85 5.77 5.98 5.64 6.24 0.24", "Ga 34 (4 O) 2.97 18.9 13.8 13.9 14.5 0.33", "O 77 (Zn4) 3.03 1.85 1.73 1.71 1.74 0.68", "O 115 (In2GaZn) 3.05 -1.86 2.46 2.25 2.66 0.73", "O 73 (In2Zn, was In3Zn) 3.27 0.81 4.05 3.69 4.28 0.29", "O 101 (In2GaZn, was In2GaZn2) 3.39 0.90 -0.62 -0.66 0.66 0.81", "O 131 (InGaZn) 3.48 5.00 4.54 4.15 4.81 0.53", "O 128 (In2Zn2) 3.48 3.43 -3.87 -3.63 -4.11 0.08", "O 110 (In2Zn2) 3.56 -3.38 -3.01 -2.87 -3.23 0.62", "In 19 (5 O) 3.59 272 256 253 273 0.74", "O 88 (InZn2) 3.73 4.79 5.29 4.85 5.52 0.21", "O 140 (In2Zn) 3.79 5.31 5.16 4.78 5.41 0.35", "Zn 70 (4 O) 3.88 -8.1 12.2 12.4 12.5 0.70", "O 118 (GaZn3) 3.88 -2.21 -1.97 -1.92 -2.06 0.29", "O 86 (In2GaZn, was InGaZn) 3.89 4.87 2.44 2.29 2.54 0.08", "Zn 58 (4 O) 3.95 19.7 18.7 19.1 19.0 0.57", "Zn 62 (4 O) 3.98 31.6 29.8 30.2 30.3 0.74"]}, "run_times": ["r²SCAN ground state, with core levels and field gradients, in VASP, 2 runs (162 to 163 atoms): 600 to 707 s each on 16 vCPUs (AMD EPYC).", "LAK ground state, with core levels and field gradients, in VASP (163 atoms): 950 s on 16 vCPUs (Intel Xeon).", "HSE06 ground state, with core levels and field gradients, in VASP (163 atoms): 3,975 s on 16 vCPUs (AMD EPYC)."]}